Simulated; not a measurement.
{"formula": "MgAl4O7", "space_group": "C2/c", "property": "quasiparticle band gap", "method": {"name": "G₀W₀ from r²SCAN, without phonons or spin–orbit coupling", "program": "dft", "known_error": "In our tests on 11 crystals to which it gave over 7 eV, G₀W₀ from r²SCAN missed the measured band gap by 0.45 eV on average and by up to 0.9, and was too wide in all five oxides and too narrow in three of four fluorides."}, "notes": ["Excitons absorb light below this gap: by some tens of meV in a covalent semiconductor, by up to several tenths of an eV in an oxide, and by 1 to 4 eV where molecular ions or separate groups, such as NO₂⁻ or VO₄³⁻, hold them.", "The DFT code gives the quasiparticle levels, and our own scripts extrapolate them in plane waves and k-points and interpolate them onto a denser mesh of k-points."], "values": {"band_gap_eV": 7.77, "gap_type": "direct", "valence_top_at": "Γ", "conduction_bottom_at": "Γ", "least_direct_gap_eV": 7.77, "numerical_error_eV": 0.1, "quasiparticle_weight_at_valence_top": 0.8, "quasiparticle_weight_at_conduction_bottom": 0.87, "gap_between_the_same_states_in_r²SCAN_eV": 5.12, "gap_between_the_same_states_with_bare_exchange_eV": 14.6}, "structure": {"cell": {"a": 12.331, "b": 8.648, "c": 5.273, "beta": 105.94}, "sites": [["Mg", "4e", 0, 0.2132, 0.25], ["Al", "8f", 0.1203, 0.4377, 0.7106], ["Al", "8f", 0.1509, 0.0832, 0.8284], ["O", "4e", 0, 0.4599, 0.25], ["O", "8f", 0.1067, 0.2442, 0.6259], ["O", "8f", 0.1078, 0.0786, 0.12], ["O", "8f", 0.1988, 0.4428, 0.0522]], "relaxed_in": "r²SCAN", "starting_structure": "a guess, made by putting other elements into another crystal's structure, and relaxing or resizing it with learned potentials"}, "ground_state": {"method": "r²SCAN", "program": "dft", "energy_above_hull_meV_per_atom": 54, "band_gap_eV": 5.12, "magnetic_order": "none"}, "notes_on_the_results": {"notes": ["On 30 k-points, with the screening and the empty bands cut off at 100 eV, G₀W₀'s gap is an unconverged 7.19 eV. Extrapolating the mesh, from 9 and 30 points, changes that by −0.01 eV. Extrapolating the basis, by runs with harder PAW files and cutoffs of up to 260 eV on a coarser mesh, and by a remainder that is fitted to higher cutoffs in small cells, changes it by +0.59 eV. The numerical error is about ±0.10 eV, mostly from the basis.", "Leaving out phonons usually makes so wide a gap wider than the real one, but G₀W₀ itself can fall short here, and the two errors then partly cancel: against measured gaps with the phonons' narrowing removed, G₀W₀ from r²SCAN was 0.3 eV too narrow in MgO and 0.9 in LiF."]}, "run_times": {"this_property": ["G₀W₀@r²SCAN quasiparticle energies with their ground state, 4 runs (24 atoms): from 11 s (2 k-points, 678 bands, 100 eV screening cutoff) to 43 s (2 k-points, 1,397 bands, 165 eV screening cutoff) on 4 vCPUs (AMD EPYC), summing to 1.8 min.", "G₀W₀@r²SCAN quasiparticle energies with their ground state, 2 runs (24 atoms): 30 s (30 k-points, 678 bands, 100 eV screening cutoff) and 46 s (2 k-points, 2,670 bands, 260 eV screening cutoff) on 16 vCPUs (AMD EPYC).", "r²SCAN single point with band energies (24 atoms, 36 k-points, bands at 13 k-points): 10 s on 4 vCPUs (AMD EPYC).", "Together these used 28 vCPU-minutes."]}}